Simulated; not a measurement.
{"formula": "La2Au3Sb", "space_group": "Fmmm", "property": "Mössbauer parameters", "of": {"nucleus": "121Sb"}, "method": {"name": "r²SCAN", "program": "dft", "known_error": "In our tests its isomer shifts missed 16 measured ones by 0.5 mm/s on average, and its quadrupole couplings missed 83 measured ones of various elements, three of them Sb's, by 10% in the median."}, "notes": ["The parameters are for atoms at rest. Velocities are for the γ ray of 37.13 keV. The coupling is eQVzz, for the ground level's tabulated quadrupole moment Q of −543 mb (Stone, IAEA, INDC(NDS)-0833, 2021).", "The isomer shift is against InSb, from the density at the nucleus by a straight line that is fitted to the measured shifts of 16 sites. In our tests that line put InSb itself at +0.47 mm/s, and not at zero. How well it ranks similar crystals hasn't been tested.", "Spin–orbit coupling is left out, which can move the gradients at and beside Au and Sb. In our tests it moved some heavy elements' by next to nothing, and Bi's in Bi₂Se₃ by over half."], "caution": "The crystal's structure or ground state is in some doubt; see the notes after the results.", "structure": {"cell": {"a": 7.707, "b": 9.605, "c": 16.47}, "sites": [["La", "8f", 0.25, 0.25, 0.25], ["La", "8g", 0.2345, 0, 0], ["Au", "8i", 0, 0, 0.1657], ["Au", "16m", 0, 0.2489, 0.0832], ["Sb", "8i", 0, 0, 0.3351]], "relaxed_in": "r²SCAN", "starting_structure": "a calculated one from the Alexandria database"}, "values": {"sites": {"Sb": {"isomer_shift_mm_per_s": 1.15, "quadrupole_coupling_mm_per_s": 6.32, "Vzz_1e21_V_per_m2": -14.4, "asymmetry": 0.01, "Vzz_axis": "along a"}}}, "ground_state": {"method": "r²SCAN", "program": "dft", "energy_above_hull_meV_per_atom": 36, "magnetic_order": "none"}, "notes_on_the_results": {"notes": ["By Löwdin's projections, Sb's valence shell holds 1.59 s and 3.90 p electrons, of which the p orbital along the axis of Vzz holds 1.38 electrons, and the two across it 1.26 each on average. These counts move charge from anions to cations, so they compare only between sites with like neighbours, and to about 0.03 electron. In our tests an imbalance of under 0.2 electron followed the gradient poorly. In a few test crystals an s electron was worth about −19 mm/s of shift, and a p electron +1.", "The remaining notes are on the crystal's structure and ground state.", "Learned potentials relaxed some other structures of this formula and put them higher, and DFT didn't calculate them, so one may still be lower."]}, "run_times": {"this_property": ["r²SCAN single point with electric field gradients, 2 runs (12 atoms): 14 s (297 k-points) and 23 s (720 k-points) on 16 vCPUs (AMD EPYC).", "r²SCAN single point (12 atoms, 297 k-points): 19 s on 16 vCPUs (AMD EPYC).", "Together these used 15 vCPU-minutes."]}}